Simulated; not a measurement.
{"formula": "HfTiN2", "space_group": "P4/mmm", "property": "lattice thermal conductivity", "of": {"temperature_K": 600}, "method": {"name": "the phonons' Boltzmann equation with three-phonon, four-phonon and isotope scattering but none by electrons, and wave-like tunnelling between branches, on forces from r²SCAN", "program": "The DFT code, phono3py 4.13 and FourPhonon 1.3, with our own scripts for the force constants", "known_error": "In our test on six metals, against the lattice's part in published calculations that have the electrons' scattering, three came within 15% and three were about 2 to 4 times too high, and four carbides and nitrides that we checked for their high values were 4 to 9 times too high."}, "notes": ["The conductivity is the ordered model's. Scattering by disorder is left out, so the disordered alloy's may be several times lower, above all where it mixes unlike masses.", "The conductivity is a mean over directions, for the perfect lattice as it is at 0 K, whether or not that survives to this temperature.", "The force constants were fitted to the forces in 96 randomly displaced supercells, without the long-range forces of Born charges, which need a gap.", "In r²SCAN the crystal has no gap, or one of under 0.1 eV. Heat that electrons carry, which is most of a good metal's, is left out, and so is their scattering of phonons. In our test, InAs, InSb and black phosphorus, whose calculated gaps are under 0.1 eV, came within 13% of their measured conductivities. Cu, TiC and θ-TaN came within 15% of the lattice's part in published calculations that have that scattering, but W was 4 times as high. Al was about 2 to 3.5 times as high as published even without it. TiN, HfN, TaC and NbC, which were checked for their high values, were 4 to 9 times as high as published lattice parts.", "The strongest bonds set the cubic forces' share, which says little of a loosely held atom.", "The carriers' medians are weighted by the heat that each mode carries, and that of the free path needn't be the product of the other two. These medians follow whichever modes still carry the heat, so more scattering can raise them.", "Branches are counted from the lowest at each wavevector.", "The phonons' mesh has 3,757 wavevectors, and a listed mode's share of the heat is that of all its equivalent wavevectors together. The modes nearest Γ also stand for the longer waves that the mesh misses, so their shares, and those of the lowest frequencies, depend on the mesh. The four-phonon rates are sampled at random, so the lifetime and share of a mode that is scattered mostly that way can be far off.", "Tunnelling between branches is in the conductivity, and is left out of the shares of the heat and of the medians. Tunnelling isn't calculated again for any figure in grains, with one isotope or without four-phonon scattering.", "The grains' walls are taken to scatter every phonon.", "The heat capacity and the diffusivity too are the vibrations' alone.", "The supercells' electrons are smeared by 0.2 eV, which weakens any anomaly that comes from the Fermi surface.", "Wavevectors q are in the reciprocal axes of the conventional cell.", "The values leave out spin–orbit coupling."], "caution": "Some of these results are doubtful; see the notes after them.", "values": {"conductivity_W_per_m_K": 14, "conductivity_by_axis_W_per_m_K": {"a": 16, "b": 16, "c": 9.8}, "isotopically_pure_conductivity_W_per_m_K": 14, "conductivity_in_100_nm_grains_W_per_m_K": 8.7, "lattice_thermal_diffusivity_mm2_per_s": 3.8, "isochoric_heat_capacity_MJ_per_m3_K": 3.62, "heat_carriers": {"median_free_path_nm": 38, "median_speed_km_per_s": 3.1, "median_lifetime_ps": 14, "percent_of_heat_capacity_that_carries_half_the_heat": 1.5}, "frequency_below_which_heat_is_carried_cm-1": {"50%": 114, "90%": 181}, "percent_of_heat_by_frequency_cm-1": {"0 to 100": 40, "100 to 200": 52, "200 to 300": 2, "300 to 400": 0, "400 to 500": 0, "500 to 600": 5, "over 600": 1}, "percent_of_heat_by_branch": {"1": 26, "2": 30, "3": 31, "4": 5, "5": 1, "6": 1, "7 to 12": 6}, "modes_that_carry_the_most_heat": [{"branch": 3, "at": "q = (1/17, 0, 0)", "equivalent_wavevectors": 4, "frequency_cm-1": 44, "speed_km_per_s": 6.9, "lifetime_ps": 47, "percent_of_heat": 3.3}, {"branch": 3, "at": "q = (1/17, 0, 1/13)", "equivalent_wavevectors": 8, "frequency_cm-1": 56, "speed_km_per_s": 6.5, "lifetime_ps": 30, "percent_of_heat": 3.0}, {"branch": 1, "at": "q = (1/17, 1/17, 1/13)", "equivalent_wavevectors": 8, "frequency_cm-1": 41, "speed_km_per_s": 3.8, "lifetime_ps": 85, "percent_of_heat": 2.7}, {"branch": 2, "at": "q = (1/17, 1/17, 0)", "equivalent_wavevectors": 4, "frequency_cm-1": 34, "speed_km_per_s": 3.8, "lifetime_ps": 140, "percent_of_heat": 2.6}, {"branch": 1, "at": "q = (1/17, 0, 0)", "equivalent_wavevectors": 4, "frequency_cm-1": 24, "speed_km_per_s": 3.8, "lifetime_ps": 110, "percent_of_heat": 2.4}, {"branch": 3, "at": "q = (2/17, 1/17, 2/13)", "equivalent_wavevectors": 16, "frequency_cm-1": 114, "speed_km_per_s": 4.7, "lifetime_ps": 18, "percent_of_heat": 1.3}, {"branch": 3, "at": "q = (2/17, 0, 1/13)", "equivalent_wavevectors": 8, "frequency_cm-1": 91, "speed_km_per_s": 6.0, "lifetime_ps": 18, "percent_of_heat": 1.3}, {"branch": 1, "at": "q = (2/17, 2/17, 1/13)", "equivalent_wavevectors": 8, "frequency_cm-1": 71, "speed_km_per_s": 3.6, "lifetime_ps": 52, "percent_of_heat": 1.2}], "heat_capacity_weighted_anharmonic_linewidth_percent_of_frequency": 3.9, "cubic_forces_at_classical_thermal_displacements_percent_of_harmonic": 18, "four_phonon_percent_of_heat_carrying_phonons_scattering": 24, "tunnelling_percent_of_conductivity": 1}, "structure": {"cell": {"a": 3.116, "c": 4.395}, "sites": [["Hf", "1a", 0, 0, 0], ["Ti", "1d", 0.5, 0.5, 0.5], ["N", "1b", 0, 0, 0.5], ["N", "1c", 0.5, 0.5, 0]], "relaxed_in": "r²SCAN", "starting_structure": "an ordered model of a disordered alloy, made by putting other elements into a structure from the Materials Project or the Crystallography Open Database and relaxing it with the learned potential PET-OMat"}, "ground_state": {"method": "r²SCAN", "program": "dft", "energy_above_hull_meV_per_atom": 46, "magnetic_order": "none"}, "notes_on_the_results": {"notes": ["Its phonons live so long that scattering by electrons, which is left out, may well dominate. So the conductivity may be several times too high, and fall too fast with temperature.", "The conductivity would be 53% higher without four-phonon scattering, and 1% lower in the relaxation-time approximation. The rise without four-phonon scattering is more than those collisions' share suggests, partly since it rests on modes with little other scattering, which are sampled coarsely.", "Our own correction for the longest sound waves, which phono3py's mesh samples poorly, gives 8% of the conductivity.", "A separate calculation of its harmonic spectrum, by frozen waves, found no imaginary mode at its own wavevectors.", "The remaining notes are on the crystal's structure and ground state.", "Another structure of this formula, one from Alexandria in space group I4_1/amd, lies 6 meV per atom below the crystal."]}, "run_times": {"this_property": ["Drawing of randomly displaced supercells: 1 s on 4 vCPUs (Intel Xeon).", "r²SCAN single point, 100 runs: from 14 s (16 atoms, 6×6×6 k-mesh) to 56 s (32 atoms, 168 k-points) on 16 vCPUs, summing to 54 min.", "phono3py and FourPhonon, phonon Boltzmann transport with three-phonon scattering and randomly sampled four-phonon processes, after a fit of force constants to given forces (4 atoms, 3,757 three-phonon q-points): 2.4 min on 16 vCPUs (AMD EPYC).", "Together these used 15 vCPU-hours."]}}